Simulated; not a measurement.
{"formula": "Ti8C2N", "space_group": "C2/m", "property": "orbital make-up of the electronic states", "method": {"name": "r²SCAN, with Löwdin's projections of the states", "program": "our DFT code", "known_error": "In our tests on 61 crystals, our DFT code and VASP agreed within 0.05 eV on a centre and 1 point on a share nine times in ten, but another choice of orbitals often changes a share by 10 to 60% of itself, and typically moves a centre by 0.1 eV, or by 0.3 for an early metal's d and 0.7 for a metal's p."}, "notes": ["Our DFT code projects the states on free atoms' orbitals, made orthogonal by Löwdin's method, and our own script averages over energy, so counts and shares are approximate.", "A shell's centre is the mean energy of the middle 80% of its filled states, over all its element's atoms, and its marks are the means around their 10% and 90% points. Its count includes its share of the bonds, so a formally empty shell has one too.", "What a shell has below the lowest energy that is counted, as in the 2s bands of N, O and F, is left out, so its count can be short.", "Energies are from the Fermi level, and states are counted down to −12 eV. A shell may have gaps between its marks, so its centre is a mean and needn't be a level. Weight in a distant band can pull a mark far out, and the centre too.", "Densities of states are of both spins, and are converged to about 5%, except beside narrow peaks and in dips. Those at the Fermi level are averaged over about 0.1 eV, so beside a steep edge they take in its tail.", "The rest of the states lies in shells that aren't named, such as most elements' outer s, or in no orbital, as between the atoms. Most metals' empty p shells aren't projected on, so their neighbours' counts and shares take in part of that weight."], "values": {"filled_shells": {"Ti 3d": {"electrons_per_atom": 2.8, "centre_eV": -1.42, "lower_mark_eV": -4.6, "upper_mark_eV": -0.2}, "C 2p": {"electrons_per_atom": 3.4, "centre_eV": -3.12, "lower_mark_eV": -4.5, "upper_mark_eV": -1.5}, "N 2p": {"electrons_per_atom": 4.2, "centre_eV": -5.05, "lower_mark_eV": -5.5, "upper_mark_eV": -2.8}}, "states_at_the_fermi_level_per_eV_per_atom": 0.66, "mean_states_per_eV_per_atom_in_ranges_from_the_fermi_level": {"−1.5 to 0 eV": 1.08, "−0.3 to 0 eV": 0.97, "0 to 0.3 eV": 0.46, "0 to 1.5 eV": 0.63}, "shares_at_the_fermi_level_percent": {"Ti 3d": 87, "C 2p": 3, "N 2p": 1, "the rest": 10}, "states_at_the_fermi_level_per_eV_per_atom_of_its_element": {"Ti 3d": 0.78, "C 2p": 0.094, "N 2p": 0.044}}, "structure": {"cell": {"a": 9.5, "b": 7.082, "c": 4.535, "beta": 90.68}, "sites": [["Ti", "4i", 0.1735, 0, 0.7388], ["Ti", "4i", 0.3913, 0, 0.2493], ["Ti", "8j", 0.1049, 0.2066, 0.2402], ["C", "4i", 0.3876, 0, 0.748], ["N", "2a", 0, 0, 0]], "relaxed_in": "r²SCAN", "starting_structure": "a calculated one from the Alexandria database"}, "ground_state": {"method": "r²SCAN", "program": "our DFT code", "energy_above_hull_meV_per_atom": 93, "magnetic_order": "none"}, "notes_on_the_results": {"notes": ["Within 1.5 eV of the Fermi level the density of states, per eV and atom and averaged over about 0.1 eV, is highest (1.43) at −0.55 eV. It stays above half of that from −1.23 to −0.03 eV. Within 1.5 eV of the Fermi level it is lowest (0.42) at +0.20 eV."]}, "run_times": {"this_property": ["Our DFT code, r²SCAN single point with density of states (11 atoms, 288 k-points, 2,160-point k-mesh for the density of states): 44 s on 16 vCPUs (AMD EPYC)."]}}